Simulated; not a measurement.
{"formula": "HfSnSe3", "space_group": "Pnma", "property": "Mössbauer parameters", "of": {"nucleus": "119Sn"}, "method": {"name": "r²SCAN+rVV10", "program": "dft", "known_error": "In our tests its isomer shifts missed 27 measured ones by 0.12 mm/s on average, and its splittings were typically a quarter off, and too large for tin(II)."}, "notes": ["The parameters are for atoms at rest. Velocities are for the γ ray of 23.87 keV. The splitting has the sign of eQVzz, for the excited level's tabulated quadrupole moment Q of −132 mb (Stone, IAEA, INDC(NDS)-0833, 2021).", "The isomer shift is against CaSnO₃ or SnO₂, from the density at the nucleus by a straight line that is fitted to the measured shifts of 27 sites. How well it ranks similar crystals hasn't been tested.", "Spin–orbit coupling is left out, which can move the gradients at and beside Hf and Sn. In our tests it moved some heavy elements' by next to nothing, and Bi's in Bi₂Se₃ by over half."], "caution": "The crystal's structure or ground state is in some doubt; see the notes after the results.", "values": {"sites": {"Sn": {"isomer_shift_mm_per_s": 3.37, "quadrupole_splitting_mm_per_s": 0.93, "Vzz_1e21_V_per_m2": -10.7, "asymmetry": 0.53, "Vzz_axis": "at 46° to its shortest bond (to Se)"}}}, "structure": {"cell": {"a": 9.642, "b": 3.829, "c": 14.541}, "sites": [["Hf", "4c", 0.1577, 0.25, 0.0504], ["Sn", "4c", 0.0502, 0.25, 0.6664], ["Se", "4c", 0.0175, 0.25, 0.8912], ["Se", "4c", 0.1723, 0.25, 0.4906], ["Se", "4c", 0.2646, 0.25, 0.218]], "relaxed_in": "r²SCAN+rVV10", "starting_structure": "a calculated one from the Alexandria database"}, "ground_state": {"method": "r²SCAN+rVV10", "program": "dft", "energy_above_hull_meV_per_atom": 1, "magnetic_order": "none"}, "notes_on_the_results": {"notes": ["By Löwdin's projections, Sn's valence shell holds 1.83 s and 1.78 p electrons, of which the p orbital along the axis of Vzz holds 0.69 electrons, and the two across it 0.54 each on average. These counts move charge from anions to cations, so they compare only between sites with like neighbours, and to about 0.03 electron. In our tests an imbalance of under 0.2 electron followed the gradient poorly. In a few test crystals an s electron was worth about +3.6 mm/s of shift, and a p electron −0.4.", "The remaining notes are on the crystal's structure and ground state.", "At its size, the gap in r²SCAN+rVV10 is typically 20 to 40% too narrow, by our tests, and can be under half the real one."]}, "run_times": {"this_property": ["r²SCAN+rVV10 single point with electric field gradients (20 atoms, 72 k-points): 22 s on 16 vCPUs (AMD EPYC).", "r²SCAN+rVV10 single point (20 atoms, 72 k-points): 29 s on 16 vCPUs (AMD EPYC).", "Together these used 14 vCPU-minutes."]}}